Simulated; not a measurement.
{"material": "amorphous SiO₂/largely crystalline HfO₂ with an oxide layer of 75% Ho and 25% Ti", "family": "dipole layers between amorphous silica and largely crystalline hafnia", "design": {"dopant": "Ti", "codopant": "Ho", "share": 75}, "added_cations_1e14_per_cm2": {"Ho": 5.44, "Ti": 1.81}, "method": "Learned potentials made this structure. NEP89 quenched the two films, and PET-MAD relaxed them, and then, with every mass set to 25 u, melted the middle of the stack at 5000 K, held it at 3200 K for 4.5 ps, cooled it to 1400 K in 9 ps and then to 100 K, and relaxed it. r²SCAN in our DFT code at 500 eV (PAW, Γ point, dipole correction) then relaxed it for up to 12 steps, towards 0.12 eV/Å. Atoms tagged 0 stayed where the potentials put them, and those tagged 2 moved as one body. The undoped stacks' and crystalline oxides' values were calculated beforehand in our DFT code, with the same PAW files. A threshold shift is the vacuum step of a blank, which is the same stack with a layer of HfO₂, less this stack's. The learned potential is poor for open 4f shells, so it melted Y in place of Ho, and only the DFT relaxation tells the two apart. There Ho is trivalent, with its 4f electrons held in the core, so their levels are left out of the gap.", "check_against_measurements": "This method missed its check: for six elements, differences between mean shifts were 0.32 V off, where 0.25 was allowed and predicting no change gives 0.44. That supports a large change's direction, and not its size. The other quantities are unchecked. No measured shift was compared for Ho. Measured with Ti alone, in other stacks: about +0.25 V for 1 nm of its oxide (Maeng et al., Applied Physics Letters 96, 082905, 2010).", "limits": "There is no silicon channel, gate metal or fixed charge, and the layer was put at the interface by hand. The potentials have no explicit long-range electrostatics. PET-MAD's energies favour large dipoles more than r²SCAN's do, so it probably exaggerates differences between layers. The slab's free faces can set its gap. The melt's height is fixed by an assumed volume for each oxide, which the added thickness mostly repeats.", "note": "This is one small glass. Its step scatters from glass to glass by 0.6 to 1.2 V, depending on the layer, so only the mean of many is a prediction. A state's shares are as our DFT code divides it among the atoms, and another division would give other shares.", "caution": "Some of these results are doubtful; see the notes after them.", "zero_of_the_shifts": "The blank only adds HfO₂ to HfO₂, which should shift nothing, yet its vacuum step lies 0.26 ± 0.05 V from that of the stack with no layer, for an unknown cause. So the zero of these shifts is unsure by about that much, and those from the blank were mostly more negative than the measured ones. This layer's mean shift is negative from the blank and positive from the stack with no layer, so the calculation doesn't show which way it moves a threshold.", "threshold_shift_of_all_cells_V": {"mean": -0.199, "standard_error": 0.074, "cells": 127, "mean_from_the_stack_with_no_layer": 0.061}, "r2SCAN": {"vacuum_step_hafnia_less_silica_eV": -1.032, "slab_gap_eV": 3.413, "highest_filled_state_shares": {"O": 0.95, "Si": 0.0, "Hf": 0.04, "Ho": 0.0, "Ti": 0.0}, "lowest_empty_state_shares": {"O": 0.24, "Si": 0.01, "Hf": 0.03, "Ho": 0.03, "Ti": 0.7}, "threshold_shift_V": -0.244, "largest_force_left_eV_per_angstrom": 0.094, "dopants": {"Ho": {"effective_coordination_number": 5.21, "oxygen_bond_angstrom": 2.247, "share_of_its_oxygens_on_Si": 0.32, "share_of_its_oxygens_on_Hf": 0.71}, "Ti": {"effective_coordination_number": 4.0, "oxygen_bond_angstrom": 1.837, "share_of_its_oxygens_on_Si": 0.44, "share_of_its_oxygens_on_Hf": 0.33}}, "Si_O_Si_bridges": 41, "oxygens_on_one_Si": 14, "O_O_bonds": 0}, "structure_from_the_learned_potentials": {"cell_angstrom": [10.5, 10.5, 29.0], "elements": "O O O O O O Si O Si Si Si O O O O O Si Si Si O O O O O O Si Si Si O O O Si O O O O Si O O O O Si O O O O Si Si O O Si Si O O Si O O O O O Si Si Si Si O O O Si O O O Si O O Hf O O Hf Hf Hf O O O Hf O O O O Hf O O O Hf O O Hf O O O O Hf O Hf O O Hf O O O O O O Hf Hf Hf O Hf Hf O O O Hf Hf O Hf O O O Hf O Hf O O O O O O O O Hf Hf O O Hf O O Ho Ho O Ho Ho Ti O O O O O Ho O O O O Ti O Ho", "tags": "010001100100101110101101100111011110100001101111011100001100000110101010222211121121122122122121222111221222211122111111122211121211212121222211111111111111111111111", "positions_angstrom": [[2.609, 7.785, 8.236], [7.781, 4.664, 11.172], [5.663, 5.964, 8.453], [4.306, 8.141, 6.287], [8.296, 1.01, 6.124], [6.774, 8.328, 11.654], [7.74, 1.687, 11.913], [8.242, 5.737, 7.448], [5.286, 4.387, 8.386], [1.331, 7.506, 16.474], [10.488, 8.053, 6.401], [6.395, 3.799, 7.377], [8.908, 10.367, 17.601], [2.153, 3.563, 5.667], [5.522, 3.713, 9.822], [8.338, 9.477, 9.644], [1.479, 4.944, 11.896], [8.825, 5.439, 5.961], [1.348, 8.569, 8.806], [3.838, 4.085, 7.724], [3.873, 1.367, 8.855], [9.334, 7.972, 11.614], [0.274, 1.742, 5.957], [6.383, 2.659, 12.016], [0.224, 6.355, 16.875], [6.728, 1.001, 6.454], [0.624, 3.317, 6.202], [2.011, 10.381, 14.077], [7.759, 6.959, 9.707], [8.186, 1.439, 10.339], [6.477, 1.127, 8.082], [5.282, 0.548, 9.044], [1.267, 7.69, 14.884], [5.563, 0.348, 10.592], [1.846, 6.336, 12.63], [6.797, 8.0, 7.472], [0.833, 3.586, 9.349], [1.538, 8.068, 5.884], [9.853, 0.628, 8.152], [2.889, 5.972, 6.212], [6.051, 10.086, 6.03], [1.18, 9.84, 11.252], [1.548, 2.169, 9.524], [4.785, 4.361, 5.308], [2.532, 0.178, 10.879], [1.599, 4.74, 10.259], [2.445, 0.855, 9.378], [9.19, 0.361, 9.651], [9.567, 6.902, 5.663], [9.864, 3.57, 10.033], [8.113, 8.228, 10.648], [9.225, 3.966, 11.457], [9.976, 4.324, 5.632], [4.895, 9.647, 8.352], [7.15, 6.618, 8.265], [6.222, 2.207, 5.47], [1.729, 10.156, 8.496], [1.219, 8.444, 10.411], [7.487, 4.775, 5.198], [0.604, 3.731, 7.756], [3.409, 4.463, 6.19], [5.507, 8.925, 7.034], [6.265, 3.812, 5.756], [6.248, 4.061, 11.222], [1.218, 9.54, 12.852], [0.049, 7.833, 8.053], [8.956, 2.688, 12.417], [2.859, 7.511, 6.652], [6.874, 2.754, 15.998], [9.984, 9.557, 6.052], [7.415, 0.413, 12.788], [9.77, 0.587, 6.545], [8.833, 3.502, 21.788], [1.84, 8.753, 21.794], [7.083, 10.167, 22.273], [3.583, 1.107, 23.802], [1.707, 0.785, 18.257], [3.422, 5.956, 18.509], [1.988, 9.448, 19.181], [5.335, 2.254, 23.376], [7.003, 4.87, 20.038], [5.725, 6.842, 14.209], [3.588, 8.798, 23.753], [0.194, 0.52, 16.977], [9.488, 2.038, 16.369], [1.836, 6.031, 21.985], [7.086, 6.358, 23.797], [2.851, 6.838, 16.645], [7.084, 4.917, 22.272], [1.835, 3.503, 21.79], [5.373, 5.238, 11.89], [5.338, 3.5, 21.789], [3.584, 10.166, 22.276], [7.046, 8.17, 17.698], [8.834, 8.751, 21.791], [5.329, 3.936, 16.003], [0.086, 6.357, 23.799], [5.333, 0.78, 21.987], [7.085, 1.108, 23.798], [7.153, 2.465, 18.99], [8.793, 3.565, 19.674], [1.914, 7.225, 19.214], [8.834, 2.254, 23.373], [3.586, 3.549, 23.747], [3.876, 2.078, 19.546], [1.837, 7.502, 23.377], [1.835, 0.781, 21.986], [0.084, 1.109, 23.8], [3.587, 6.356, 23.798], [4.788, 4.368, 17.876], [1.466, 3.343, 15.306], [3.676, 4.748, 20.134], [0.085, 10.168, 22.276], [3.585, 4.917, 22.271], [7.134, 6.236, 18.413], [8.594, 7.565, 14.718], [4.553, 0.06, 16.104], [5.228, 3.357, 19.693], [8.872, 4.83, 18.085], [4.279, 7.944, 12.42], [5.108, 7.081, 18.947], [5.336, 7.503, 23.373], [1.835, 2.254, 23.375], [0.084, 8.799, 23.751], [5.335, 9.218, 19.016], [3.711, 9.814, 20.109], [6.89, 9.97, 20.079], [8.835, 0.778, 21.985], [0.176, 6.182, 18.915], [5.333, 8.751, 21.788], [6.924, 7.76, 15.597], [3.979, 4.613, 14.68], [5.336, 6.029, 21.983], [0.247, 9.885, 20.079], [7.082, 8.8, 23.748], [1.664, 4.604, 18.214], [7.085, 3.551, 23.749], [0.953, 8.848, 17.358], [0.082, 3.55, 23.746], [0.085, 4.918, 22.272], [8.836, 7.503, 23.376], [8.836, 6.03, 21.985], [8.925, 7.079, 19.218], [7.635, 1.486, 17.294], [0.903, 0.137, 15.205], [10.403, 0.189, 10.743], [3.293, 6.916, 14.244], [1.84, 2.8, 19.6], [2.668, 1.264, 13.566], [10.248, 7.276, 13.322], [8.768, 9.203, 19.462], [5.721, 6.96, 12.39], [10.178, 2.464, 18.814], [5.938, 9.516, 15.085], [6.602, 5.808, 16.517], [5.995, 0.305, 17.543], [10.486, 4.719, 20.225], [5.477, 10.065, 12.506], [3.32, 9.552, 14.631], [4.233, 2.118, 15.663], [2.242, 3.749, 12.636], [3.82, 9.43, 17.581], [2.81, 3.028, 14.266], [10.287, 4.981, 12.218], [10.498, 3.939, 16.722]]}, "structure_after_r2SCAN": {"cell_angstrom": [10.5, 10.5, 29.0], "elements": "O O O O O O Si O Si Si Si O O O O O Si Si Si O O O O O O Si Si Si O O O Si O O O O Si O O O O Si O O O O Si Si O O Si Si O O Si O O O O O Si Si Si Si O O O Si O O O Si O O Hf O O Hf Hf Hf O O O Hf O O O O Hf O O O Hf O O Hf O O O O Hf O Hf O O Hf O O O O O O Hf Hf Hf O Hf Hf O O O Hf Hf O Hf O O O Hf O Hf O O O O O O O O Hf Hf O O Hf O O Ho Ho O Ho Ho Ti O O O O O Ho O O O O Ti O Ho", "tags": "010001100100101110101101100111011110100001101111011100001100000110101010222211121121122122122121222111221222211122111111122211121211212121222211111111111111111111111", "positions_angstrom": [[2.609, 7.785, 8.236], [7.772, 4.634, 11.162], [5.663, 5.964, 8.453], [4.306, 8.141, 6.287], [8.296, 1.01, 6.124], [6.804, 8.38, 11.609], [7.717, 1.658, 11.923], [8.242, 5.737, 7.448], [5.286, 4.387, 8.386], [1.449, 7.26, 16.269], [10.488, 8.053, 6.401], [6.395, 3.799, 7.377], [9.046, 10.114, 17.371], [2.153, 3.563, 5.667], [5.545, 3.655, 9.787], [8.346, 9.47, 9.595], [1.503, 4.794, 11.856], [8.825, 5.439, 5.961], [1.345, 8.564, 8.786], [3.838, 4.085, 7.724], [3.866, 1.361, 8.816], [9.367, 7.975, 11.557], [0.274, 1.742, 5.957], [6.372, 2.647, 12.031], [0.362, 6.061, 16.586], [6.728, 1.001, 6.454], [0.624, 3.317, 6.202], [2.201, 10.19, 13.967], [7.735, 6.948, 9.72], [8.174, 1.421, 10.347], [6.477, 1.127, 8.082], [5.277, 0.552, 9.043], [1.408, 7.582, 14.708], [5.542, 0.366, 10.591], [1.944, 6.176, 12.542], [6.797, 8.0, 7.472], [0.82, 3.533, 9.333], [1.538, 8.068, 5.884], [9.853, 0.628, 8.152], [2.889, 5.972, 6.212], [6.051, 10.086, 6.03], [1.177, 9.824, 11.211], [1.515, 2.111, 9.48], [4.785, 4.361, 5.308], [2.526, 0.144, 10.821], [1.624, 4.656, 10.225], [2.444, 0.827, 9.331], [9.185, 0.36, 9.644], [9.567, 6.902, 5.663], [9.857, 3.519, 10.025], [8.134, 8.241, 10.62], [9.212, 3.925, 11.443], [9.976, 4.324, 5.632], [4.895, 9.647, 8.352], [7.15, 6.618, 8.265], [6.222, 2.207, 5.47], [1.718, 10.14, 8.446], [1.22, 8.424, 10.385], [7.487, 4.775, 5.198], [0.604, 3.731, 7.756], [3.409, 4.463, 6.19], [5.507, 8.925, 7.034], [6.265, 3.812, 5.756], [6.238, 4.019, 11.197], [1.249, 9.46, 12.796], [0.049, 7.833, 8.053], [8.94, 2.664, 12.424], [2.859, 7.511, 6.652], [7.012, 2.514, 15.696], [9.984, 9.557, 6.052], [7.374, 0.389, 12.79], [9.77, 0.587, 6.545], [8.964, 3.131, 21.483], [1.972, 8.382, 21.49], [7.215, 9.795, 21.968], [3.715, 0.736, 23.497], [1.876, 0.474, 18.18], [3.566, 5.641, 18.24], [2.086, 9.102, 19.015], [5.466, 1.882, 23.071], [7.182, 4.51, 19.746], [5.767, 6.767, 14.017], [3.72, 8.427, 23.448], [0.329, 0.369, 16.902], [9.59, 1.761, 16.065], [1.968, 5.66, 21.68], [7.218, 5.986, 23.492], [2.969, 6.573, 16.404], [7.216, 4.545, 21.967], [1.967, 3.132, 21.486], [5.324, 5.192, 11.804], [5.47, 3.129, 21.484], [3.716, 9.794, 21.972], [7.196, 7.886, 17.477], [8.966, 8.38, 21.486], [5.516, 3.742, 15.714], [0.218, 5.986, 23.495], [5.465, 0.408, 21.683], [7.217, 0.737, 23.493], [7.345, 2.138, 18.648], [8.957, 3.225, 19.352], [2.071, 6.871, 18.984], [8.966, 1.883, 23.068], [3.718, 3.177, 23.442], [4.079, 1.76, 19.148], [1.969, 7.131, 23.072], [1.967, 0.409, 21.682], [0.216, 0.737, 23.495], [3.719, 5.984, 23.493], [5.014, 4.119, 17.607], [1.7, 2.904, 15.291], [3.791, 4.361, 19.825], [0.217, 9.796, 21.971], [3.717, 4.545, 21.966], [7.279, 5.912, 18.132], [8.729, 7.402, 14.534], [4.649, -0.166, 15.956], [5.413, 3.027, 19.376], [8.992, 4.5, 17.782], [4.306, 7.857, 12.222], [5.252, 6.747, 18.683], [5.468, 7.132, 23.068], [1.967, 1.882, 23.07], [0.216, 8.428, 23.446], [5.458, 8.888, 18.775], [3.846, 9.487, 19.856], [7.032, 9.625, 19.81], [8.967, 0.406, 21.68], [0.336, 5.863, 18.63], [5.465, 8.38, 21.484], [7.05, 7.581, 15.386], [4.081, 4.405, 14.473], [5.468, 5.657, 21.678], [0.308, 9.543, 19.819], [7.214, 8.428, 23.443], [1.798, 4.329, 17.929], [7.217, 3.179, 23.444], [1.04, 8.53, 17.228], [0.214, 3.179, 23.442], [0.217, 4.547, 21.968], [8.968, 7.132, 23.071], [8.968, 5.659, 21.68], [9.059, 6.73, 18.932], [7.739, 1.167, 16.923], [1.254, -0.014, 15.212], [10.387, 0.172, 10.746], [3.416, 6.749, 14.069], [2.068, 2.53, 19.29], [2.93, 1.024, 13.393], [10.386, 7.204, 13.164], [8.87, 8.847, 19.149], [5.761, 6.93, 12.19], [10.411, 2.185, 18.399], [6.098, 9.374, 14.936], [6.764, 5.569, 16.211], [6.1, 0.024, 17.348], [10.618, 4.377, 19.916], [5.448, 10.012, 12.487], [3.519, 9.302, 14.392], [4.405, 1.914, 15.473], [2.152, 3.544, 12.604], [3.949, 9.1, 17.341], [2.97, 2.787, 14.137], [10.308, 4.928, 12.183], [10.597, 3.652, 16.44]]}, "notes_on_the_results": {"known_limit": "Where our DFT code holds a lanthanide's 4f shell in the core, it uses pslibrary's PAW files with an added f projector. That projector was set by agreement with VASP, so a repeat in VASP isn't wholly independent. "}, "run_times": ["melt and quench of 2 cells with the learned potential PET-MAD, 64 runs (165 atoms): 2,099 to 6,058 s each on 4 vCPUs (AMD EPYC, Intel Xeon).", "r²SCAN relaxation in our DFT code, 128 runs (165 atoms): 140 to 911 s each on 16 vCPUs (AMD EPYC, Intel Xeon).", "HSE06 single point in our DFT code, 4 runs (165 atoms): 481 to 736 s each on 16 vCPUs (AMD EPYC)."]}